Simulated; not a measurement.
{"formula": "Li2LaNpF8", "space_group": "I-4", "property": "magnetic ground state among collinear orders", "method": {"name": "r²SCAN", "program": "dft", "known_error": "On compounds of Ce, Yb and the actinides in our tests, it told rightly whether a magnet has a net moment or is an antiferromagnet in 29 of 41, and gave moments to 30 of 43 that have no magnetic order."}, "notes": ["The moments are spins alone, and a site's is that within a sphere whose radius is about 0.4 of its atom's shortest bond.", "The values with spin–orbit coupling rest on a further run, with no atom moved and the spins started along c. All the others leave it out. A small change in an actinide's spin doesn't show that the coupling matters little.", "A partly filled 5f shell has several states in r²SCAN, and a calculation can end in one that is up to 0.1 eV per atom above the lowest, with another gap and another ranking of the magnetic orders.", "The moments on neptunium are the spins alone, without the orbital moment, which opposes the spin and is usually as large or larger. The real moments on neptunium, and their order, may be quite different, or they may vanish.", "The fillings of the 5f orbitals in these states weren't compared, so some of the difference between them may not be a coupling of the spins.", "r²SCAN puts the filled 5f levels of neptunium too high and the empty ones too low, so the real gap may be much wider than r²SCAN's, as it was by 1.5 to 2 eV in our tests of three dioxides.", "With spin–orbit coupling a gap in r²SCAN is usually too narrow, so it needn't be nearer the real one than the gap without."], "caution": "Some of these results are doubtful; see the notes after them.", "structure": {"cell": {"a": 5.301, "c": 11.578}, "sites": [["Li", "2a", 0, 0, 0], ["Li", "2c", 0, 0.5, 0.25], ["La", "2b", 0, 0, 0.5], ["Np", "2d", 0, 0.5, 0.75], ["F", "8g", 0.1507, 0.2716, 0.9193], ["F", "8g", 0.1541, 0.7721, 0.3296]], "relaxed_in": "r²SCAN", "starting_structure": "a calculated one from the Alexandria database"}, "values": {"magnetic_order": "antiferromagnetic", "kind_of_order_is_decided_in_this_method": true, "net_moment_μB_per_formula_unit": 0.0, "site_moments_μB": {"Np": [3.49, -3.49]}, "with_spin_orbit": {"sizes_of_spin_moments_μB": {"Np": 3.36}}, "without_it_on_the_same_k_points": {"sizes_of_spin_moments_μB": {"Np": 3.49}}, "list_of_orders": [{"order": "the ground state's order (spins opposed in half of the Np–Np pairs at 5.30 Å and half at 6.90 Å)", "energy_meV_per_magnetic_atom": -133}, {"order": "spins opposed in all of the Np–Np pairs at 5.30 Å and half at 6.90 Å", "energy_meV_per_magnetic_atom": -133}, {"order": "spins opposed in none of the Np–Np pairs at 5.30 Å and all at 6.90 Å", "energy_meV_per_magnetic_atom": -0.6}, {"order": "parallel spins", "energy_meV_per_magnetic_atom": 0}]}, "ground_state": {"method": "r²SCAN", "program": "dft", "energy_above_hull_meV_per_atom": 49}, "notes_on_the_results": {"notes": ["By their coarse meshes of k-points, the list's energies can be several meV off.", "Spins are opposed in half of the Np–Np pairs at 5.30 Å and in half at 6.90 Å. The spins form alternating (101) layers, 4.8 Å apart.", "This is the lowest state found from four collinear starts. The list's distances and energies, per Np, are from rougher runs with fewer k-points, on the structure relaxed from parallel spins. With the two compared states relaxed and with the full k-points, this state lies 137 meV per Np below parallel spins.", "In its magnetic order, a distortion strains the crystal by up to 0.6% and shifts atoms by up to 0.02 Å, which is averaged out in the structure that is given."]}}